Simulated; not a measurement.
{"formula": "Sc3Ni4Si4", "space_group": "Immm", "property": "orbital make-up of the electronic states", "method": {"name": "r²SCAN, with Löwdin's projections of the states", "program": "our DFT code", "known_error": "In our tests on 61 crystals, our DFT code and VASP agreed within 0.05 eV on a centre and 1 point on a share nine times in ten, but another choice of orbitals often changes a share by 10 to 60% of itself, and typically moves a centre by 0.1 eV, or by 0.3 for an early metal's d and 0.7 for a metal's p."}, "notes": ["Our DFT code projects the states on free atoms' orbitals, made orthogonal by Löwdin's method, and our own script averages over energy, so counts and shares are approximate.", "A shell's centre is the mean energy of the middle 80% of its filled states, over all its element's atoms, and its marks are the means around their 10% and 90% points. Its count includes its share of the bonds, so a formally empty shell has one too.", "Energies are from the Fermi level, and states are counted down to −12 eV, or −17 for Sc 3d and Si 3p. A shell may have gaps between its marks, so its centre is a mean and needn't be a level. Weight in a distant band can pull a mark far out, and the centre too.", "Densities of states are of both spins, and are converged to about 5%, except beside narrow peaks and in dips. Those at the Fermi level are averaged over about 0.1 eV, so beside a steep edge they take in its tail.", "The rest of the states lies in shells that aren't named, such as most elements' outer s, or in no orbital, as between the atoms. Most metals' empty p shells aren't projected on, so their neighbours' counts and shares take in part of that weight.", "The d shell of Sc is wide enough to take in part of the neighbours' states, so its weight in the filled states and at the Fermi level can be too high.", "The remaining notes are on the crystal's structure and ground state.", "A crystal with this formula and space group has been made, but this one began from another, predicted structure, and needn't have the same arrangement of atoms."], "caution": "The crystal's structure or ground state is in some doubt; see the notes after the results.", "values": {"filled_shells": {"Sc 3d": {"electrons_per_atom": 1.9, "centre_eV": -2.31, "lower_mark_eV": -6.5, "upper_mark_eV": -0.3}, "Ni 3d": {"electrons_per_atom": 8.9, "centre_eV": -2.39, "lower_mark_eV": -4.0, "upper_mark_eV": -1.1}, "Si 3p": {"electrons_per_atom": 3.2, "centre_eV": -3.53, "lower_mark_eV": -6.1, "upper_mark_eV": -0.8}}, "states_at_the_fermi_level_per_eV_per_atom": 0.5, "mean_states_per_eV_per_atom_in_ranges_from_the_fermi_level": {"−1.5 to 0 eV": 0.66, "−0.3 to 0 eV": 0.5, "0 to 0.3 eV": 0.58, "0 to 1.5 eV": 0.48}, "shares_at_the_fermi_level_percent": {"Ni 3d": 34, "Sc 3d": 33, "Si 3p": 23, "the rest": 10}, "states_at_the_fermi_level_per_eV_per_atom_of_its_element": {"Sc 3d": 0.61, "Ni 3d": 0.47, "Si 3p": 0.31}}, "structure": {"cell": {"a": 3.436, "b": 3.916, "c": 23.673}, "sites": [["Sc", "2a", 0, 0, 0], ["Sc", "4j", 0.5, 0, 0.3539], ["Ni", "4i", 0, 0, 0.2535], ["Ni", "4j", 0.5, 0, 0.0958], ["Si", "4i", 0, 0, 0.4496], ["Si", "4j", 0.5, 0, 0.1912]], "relaxed_in": "r²SCAN", "starting_structure": "a calculated one from the Alexandria database"}, "ground_state": {"method": "r²SCAN", "program": "our DFT code", "energy_above_hull_meV_per_atom": 63, "magnetic_order": "ferromagnetic", "kind_of_order_is_decided_in_this_method": false}, "notes_on_the_results": {"notes": ["Within 1.5 eV of the Fermi level the density of states, per eV and atom and averaged over about 0.1 eV, is highest (0.92) at the lower end of that range. Within 1.5 eV of the Fermi level it is lowest (0.33) at the upper end of that range.", "The remaining notes are on the crystal's structure and ground state.", "The crystal lies 63 meV per atom above another structure of this formula, one from the Materials Project in space group Immm too but with its atoms arranged differently.", "The magnetic order is undecided, since the lowest states are too close to rank with confidence. DFT often gives a metal weak moments that the real one lacks, so this one's may not be real."]}, "run_times": {"this_property": ["Our DFT code, r²SCAN single point with density of states (11 atoms, 10×10×10 k-mesh, 19×19×19 k-mesh for the density of states, spin-polarised): 2.5 min on 16 vCPUs (AMD EPYC)."]}}